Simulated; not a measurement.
{"material": "CoZn₁₃ on BeTe(110)", "family": "metallic compounds on III–V and II–VI semiconductors", "design": {"semiconductor": "BeTe", "face": "(110)", "contact": "CoZn13"}, "name": "CoZn₁₃ on BeTe(110)", "semiconductor": "BeTe", "semiconductor_face": "(110)", "contact": "CoZn13", "contact_structure": "relaxed from COD 2310277", "contact_space_group": "C2/m", "spin": "none, so any magnetic order is left out", "terminating_element": null, "segregated_element": null, "method": "Periodic cells of alternating semiconductor and contact, each with two interfaces and its own orientation of the contact, which takes the strain. The learned potential PET-MAD chose each cell's endings and arrangement. Our DFT code then relaxed all but the semiconductor's middle in r²SCAN (PAW, 480 eV). A barrier joins r²SCAN's Fermi level to the bulk's HSE06 band edges through the electrostatic potential in that middle, with spin–orbit coupling in the valence edge. It and the interface energy are means of the cell's two interfaces. The interface energy is against the bulk semiconductor and the strained contact, whose strain energy is the learned potential's, at the chemical potentials given, which are in the middle of any range that is left free, and against the pure element for any added atoms. That with no reservoir has each cell at the potentials that favour it least, of those that the two crystals allow. A relaxation has settled once its forces are under 0.12 eV/Å and the next step promises under 0.03 eV, or once they are under 0.35 eV/Å and two steps have gained under 0.03 eV.", "check_against_measurements": {"summary": "This method failed its comparison with measurements on such contacts. Against 47 published barriers of cleanly laid contacts on III–V crystals, nearly all pure metals and two on an antimony-covered face, it was 0.30 eV off (root mean square), and 0.19 eV too low on average. The difference between two contacts on one crystal was 0.22 eV off, which is worse than the 0.17 eV of predicting none, though the difference between two semiconductors under one metal did beat that. These compounds, the ordered alloys and interface energies are unchecked. So these values are this method's, and aren't known to be a real contact's.", "properties": {}}, "notes": ["with one cell, the barrier is that of the arrangement found, and another search could give a different one", "every interface is clean and at 0 K; the search lets the outer 3 to 4 Å of each crystal mix, which for a reactive metal can take up most or all of the contact, as that may be only 11 Å thick", "the search is short and can miss the lowest arrangement, and the barriers have no image lowering or band bending", "the k-mesh is shifted to leave out the zone's centre, so states at a band's very edge aren't sampled; a negative barrier means that the Fermi level lies in the band, and its size is rough", "VASP supplied the band edges' small steps from the k-mesh to the true extrema, and the spin–orbit shift", "the comparison with measurements above has no II–VI crystal; in a separate one, electron barriers on ZnS, ZnTe and CdTe were nearly 0.4 eV too low"], "caution": "Some of these results are doubtful; see the notes after them.", "electron_barrier_eV": 1.7, "hole_barrier_eV": 0.71, "hse06_band_gap_eV": 2.41, "interface_energy_J_per_m2": 0.47, "interface_energy_with_no_reservoir_J_per_m2": 0.8, "values_are": "means over the cells", "cells_without_a_result": 0, "barrier_standard_error_eV": 0.14, "barrier_standard_error_is": "from the 0.14 eV by which such a contact's cells usually scatter", "chemical_potentials_against_the_elements_eV": {"Be": -0.47, "Te": -0.47, "Co": -0.35, "Zn": -0.03}, "cells": [{"contact_face": "(100)", "contact_strains_percent": [-1.8, -6.8], "area_angstrom2": 68.0, "formula": "Be36Co6Te42Zn77", "electron_barrier_eV": 1.7, "hole_barrier_eV": 0.71, "interface_energy_J_per_m2": 0.47, "k_mesh": [4, 4, 1], "largest_force_eV_per_angstrom": 0.043, "relaxation_settled": true, "thickest_mixed_layer_angstrom": 0.0, "contact_atoms": 83, "contact_atoms_over_3.6_angstrom_from_the_semiconductors": 63, "structure_from_the_learned_potential": {"lattice_angstrom": [[4.002, 5.66, 0.0], [-8.005, 5.66, 0.0], [0.497, -3.284, 44.341]], "species": ["Zn", "Zn", "Zn", "Zn", "Zn", "Zn", "Zn", "Zn", "Zn", "Zn", "Zn", "Zn", "Zn", "Zn", "Zn", "Zn", "Zn", "Zn", "Te", "Te", "Te", "Te", "Te", "Be", "Be", "Te", "Be", "Be", "Be", "Be", "Te", "Te", "Te", "Te", "Te", "Te", "Be", "Be", "Be", "Te", "Te", "Te", "Be", "Be", "Be", "Te", "Te", "Te", "Be", "Be", "Be", "Te", "Te", "Te", "Be", "Be", "Be", "Te", "Te", "Te", "Be", "Be", "Be", "Te", "Te", "Te", "Be", "Be", "Be", "Te", "Te", "Te", "Be", "Be", "Be", "Te", "Te", "Te", "Be", "Be", "Be", "Be", "Te", "Be", "Be", "Te", "Te", "Be", "Be", "Te", "Te", "Te", "Be", "Te", "Te", "Te", "Zn", "Zn", "Zn", "Zn", "Zn", "Zn", "Co", "Zn", "Co", "Zn", "Zn", "Zn", "Zn", "Zn", "Zn", "Zn", "Zn", "Zn", "Zn", "Zn", "Zn", "Zn", "Zn", "Zn", "Zn", "Zn", "Zn", "Zn", "Zn", "Zn", "Zn", "Zn", "Zn", "Zn", "Zn", "Co", "Co", "Zn", "Zn", "Zn", "Zn", "Zn", "Zn", "Zn", "Zn", "Zn", "Zn", "Zn", "Zn", "Zn", "Zn", "Zn", "Zn", "Zn", "Zn", "Zn", "Zn", "Zn", "Zn", "Zn", "Zn", "Zn", "Zn", "Co", "Co"], "cartesian_positions_angstrom": [[-7.314, 6.387, -16.101], [-6.043, 8.734, -16.079], [-3.454, 3.471, -16.01], [-1.758, 5.461, -16.051], [-4.256, 5.786, -15.851], [-0.512, 3.062, -15.765], [-2.095, 9.98, -15.179], [-3.761, 8.102, -15.063], [0.506, 5.122, -14.863], [1.74, 7.247, -14.723], [3.169, 4.854, -14.671], [-0.871, 7.496, -14.63], [-5.592, 6.651, -13.954], [-2.79, 6.157, -13.721], [0.01, 1.525, -13.63], [-1.983, 8.375, -12.478], [-1.997, 2.723, -12.386], [-6.129, 8.29, -12.156], [0.001, 4.498, -12.177], [-4.073, 9.993, -12.116], [-3.984, 4.514, -12.058], [-1.979, 7.12, -10.038], [2.001, 7.085, -10.024], [0.006, 5.703, -10.031], [-4.032, 11.335, -9.983], [-6.011, 7.013, -9.878], [-3.961, 5.698, -9.933], [-1.988, 2.834, -8.011], [-1.993, 8.508, -8.012], [-6.023, 8.506, -7.972], [-0.003, 4.262, -8.032], [-4.015, 9.892, -8.014], [-3.982, 4.238, -7.989], [-2.001, 7.075, -6.004], [-6.004, 7.075, -6.004], [-2.001, 1.415, -6.004], [-4.002, 5.66, -6.004], [-8.005, 5.66, -6.004], [0.0, 5.66, -6.004], [-4.002, 4.245, -4.002], [-4.002, 9.905, -4.002], [0.0, 4.245, -4.002], [-2.001, 8.49, -4.002], [-6.004, 8.49, -4.002], [-2.001, 2.83, -4.002], [-2.001, 7.075, -2.001], [-6.004, 7.075, -2.001], [-2.001, 1.415, -2.001], [-4.002, 5.66, -2.001], [-8.005, 5.66, -2.001], [0.0, 5.66, -2.001], [-4.002, 4.245, 0.0], [-4.002, 9.905, 0.0], [0.0, 4.245, 0.0], [-2.001, 8.49, 0.0], [-6.004, 8.49, 0.0], [-2.001, 2.83, 0.0], [-2.001, 7.075, 2.001], [-6.004, 7.075, 2.001], [-2.001, 1.415, 2.001], [-4.002, 5.66, 2.001], [-8.005, 5.66, 2.001], [0.0, 5.66, 2.001], [-4.002, 4.245, 4.002], [-4.002, 9.905, 4.002], [0.0, 4.245, 4.002], [-2.001, 8.49, 4.002], [-6.004, 8.49, 4.002], [-2.001, 2.83, 4.002], [-2.001, 7.075, 6.004], [-6.004, 7.075, 6.004], [-2.001, 1.415, 6.004], [-4.002, 5.66, 6.004], [-8.005, 5.66, 6.004], [0.0, 5.66, 6.004], [-3.999, 9.892, 7.992], [-4.0, 4.276, 8.014], [-0.011, 4.229, 8.021], [-2.022, 2.835, 7.981], [-1.983, 8.502, 7.99], [-6.01, 8.48, 8.032], [-4.028, 11.331, 9.964], [1.968, 7.025, 9.929], [-3.969, 5.737, 10.006], [-0.017, 5.599, 10.06], [-1.959, 7.109, 10.003], [-6.02, 7.077, 10.073], [-1.979, 8.697, 11.843], [-2.043, 2.737, 11.891], [-4.053, 9.922, 11.947], [-3.912, 4.304, 11.975], [-0.07, 4.154, 12.102], [-6.012, 8.46, 12.124], [1.795, 6.949, 13.874], [-2.014, 7.692, 14.012], [-5.888, 7.084, 14.293], [-4.014, 11.181, 14.324], [-3.442, 5.438, 14.363], [-0.479, 5.503, 14.504], [-2.126, 3.235, 15.457], [-3.704, 9.028, 15.664], [0.206, 3.917, 16.387], [-1.932, 5.237, 16.551], [-4.068, 6.48, 16.612], [-5.835, 8.165, 16.603], [2.608, 4.901, 16.665], [-1.448, 7.65, 16.856], [0.198, 1.201, 16.892], [-3.867, 3.925, 17.245], [-2.252, 9.992, 17.636], [1.845, 7.079, 17.681], [-0.186, 5.821, 18.199], [-4.187, 8.591, 18.347], [-1.584, 3.707, 18.491], [-5.806, 6.607, 18.541], [1.254, 3.347, 18.701], [-2.725, 6.042, 18.784], [0.353, 8.023, 19.582], [-3.692, 10.844, 19.604], [-0.783, 1.871, 19.998], [-4.81, 4.7, 19.954], [1.726, 5.593, 19.973], [-2.259, 8.38, 19.987], [-0.088, 4.115, 20.696], [-4.131, 6.95, 20.677], [-2.574, 4.23, 21.069], [-6.581, 7.043, 21.103], [-1.032, 6.404, 21.012], [-5.096, 9.248, 21.043], [1.373, 7.284, 21.93], [-2.631, 10.104, 21.931], [-0.61, 8.714, 21.932], [3.388, 5.879, 21.959], [1.358, 4.697, 22.789], [-2.622, 7.5, 22.736], [-0.204, 2.545, 22.75], [-4.187, 5.363, 22.752], [-1.105, 4.849, 23.121], [-5.078, 7.664, 23.132], [-0.406, 7.069, 23.884], [-4.396, 9.906, 23.893], [-2.956, 3.404, 23.842], [-6.969, 6.26, 23.838], [2.438, 6.56, 24.241], [-1.547, 9.396, 24.23], [-2.494, 5.7, 25.06], [1.599, 2.984, 25.064], [0.359, 5.29, 25.472], [-3.563, 8.06, 25.379], [-0.966, 3.208, 25.41], [-5.1, 6.15, 25.492], [1.124, 7.536, 26.16], [-2.908, 10.287, 26.165], [-1.339, 7.538, 26.47], [2.611, 4.892, 26.526], [-3.998, 4.14, 26.529], [0.322, 1.293, 26.497], [-1.464, 4.867, 27.362], [-5.291, 8.032, 27.432], [-3.397, 6.434, 27.327], [0.621, 3.6, 27.372]]}, "structure_relaxed_in_r2scan": {"lattice_angstrom": [[4.002, 5.66, 0.0], [-8.005, 5.66, 0.0], [0.554, -3.342, 44.387]], "species": ["Zn", "Zn", "Zn", "Zn", "Zn", "Zn", "Zn", "Zn", "Zn", "Zn", "Zn", "Zn", "Zn", "Zn", "Zn", "Zn", "Zn", "Zn", "Te", "Te", "Te", "Te", "Te", "Be", "Be", "Te", "Be", "Be", "Be", "Be", "Te", "Te", "Te", "Te", "Te", "Te", "Be", "Be", "Be", "Te", "Te", "Te", "Be", "Be", "Be", "Te", "Te", "Te", "Be", "Be", "Be", "Te", "Te", "Te", "Be", "Be", "Be", "Te", "Te", "Te", "Be", "Be", "Be", "Te", "Te", "Te", "Be", "Be", "Be", "Te", "Te", "Te", "Be", "Be", "Be", "Te", "Te", "Te", "Be", "Be", "Be", "Be", "Te", "Be", "Be", "Te", "Te", "Be", "Be", "Te", "Te", "Te", "Be", "Te", "Te", "Te", "Zn", "Zn", "Zn", "Zn", "Zn", "Zn", "Co", "Zn", "Co", "Zn", "Zn", "Zn", "Zn", "Zn", "Zn", "Zn", "Zn", "Zn", "Zn", "Zn", "Zn", "Zn", "Zn", "Zn", "Zn", "Zn", "Zn", "Zn", "Zn", "Zn", "Zn", "Zn", "Zn", "Zn", "Zn", "Co", "Co", "Zn", "Zn", "Zn", "Zn", "Zn", "Zn", "Zn", "Zn", "Zn", "Zn", "Zn", "Zn", "Zn", "Zn", "Zn", "Zn", "Zn", "Zn", "Zn", "Zn", "Zn", "Zn", "Zn", "Zn", "Zn", "Zn", "Co", "Co"], "cartesian_positions_angstrom": [[-7.258, 6.401, -16.1], [-6.13, 8.849, -16.129], [-3.433, 3.479, -15.986], [-1.763, 5.505, -16.072], [-4.281, 5.796, -15.872], [-0.625, 3.048, -15.838], [-2.112, 9.956, -15.226], [-3.856, 8.148, -15.172], [0.466, 5.096, -14.79], [1.697, 7.236, -14.613], [3.184, 4.921, -14.643], [-0.886, 7.497, -14.652], [-5.605, 6.692, -13.967], [-2.842, 6.23, -13.761], [0.029, 1.699, -13.702], [-1.926, 8.368, -12.476], [-2.014, 2.715, -12.349], [-6.105, 8.291, -12.124], [0.014, 4.458, -12.139], [-4.047, 9.954, -12.122], [-3.959, 4.535, -12.069], [-1.959, 7.118, -10.015], [2.013, 7.068, -10.001], [0.016, 5.692, -9.994], [-4.024, 11.305, -9.992], [-6.01, 6.996, -9.872], [-3.945, 5.702, -9.937], [-1.984, 2.825, -8.005], [-1.983, 8.505, -8.007], [-6.017, 8.493, -7.972], [0.003, 4.248, -8.017], [-4.01, 9.88, -8.009], [-3.973, 4.24, -7.993], [-2.001, 7.075, -6.004], [-6.004, 7.075, -6.004], [-2.001, 1.415, -6.004], [-4.002, 5.66, -6.004], [-8.005, 5.66, -6.004], [0.0, 5.66, -6.004], [-4.002, 4.245, -4.002], [-4.002, 9.905, -4.002], [0.0, 4.245, -4.002], [-2.001, 8.49, -4.002], [-6.004, 8.49, -4.002], [-2.001, 2.83, -4.002], [-2.001, 7.075, -2.001], [-6.004, 7.075, -2.001], [-2.001, 1.415, -2.001], [-4.002, 5.66, -2.001], [-8.005, 5.66, -2.001], [0.0, 5.66, -2.001], [-4.002, 4.245, 0.0], [-4.002, 9.905, 0.0], [0.0, 4.245, 0.0], [-2.001, 8.49, 0.0], [-6.004, 8.49, 0.0], [-2.001, 2.83, 0.0], [-2.001, 7.075, 2.001], [-6.004, 7.075, 2.001], [-2.001, 1.415, 2.001], [-4.002, 5.66, 2.001], [-8.005, 5.66, 2.001], [0.0, 5.66, 2.001], [-4.002, 4.245, 4.002], [-4.002, 9.905, 4.002], [0.0, 4.245, 4.002], [-2.001, 8.49, 4.002], [-6.004, 8.49, 4.002], [-2.001, 2.83, 4.002], [-2.001, 7.075, 6.004], [-6.004, 7.075, 6.004], [-2.001, 1.415, 6.004], [-4.002, 5.66, 6.004], [-8.005, 5.66, 6.004], [0.0, 5.66, 6.004], [-3.994, 9.896, 7.991], [-3.996, 4.278, 8.007], [-0.013, 4.228, 8.008], [-2.022, 2.834, 7.974], [-1.979, 8.503, 7.99], [-6.007, 8.487, 8.023], [-4.018, 11.347, 9.952], [1.968, 7.027, 9.912], [-3.962, 5.736, 9.992], [-0.02, 5.604, 10.035], [-1.957, 7.115, 9.999], [-6.006, 7.083, 10.053], [-1.971, 8.701, 11.846], [-2.044, 2.739, 11.864], [-4.037, 9.938, 11.924], [-3.904, 4.313, 11.951], [-0.068, 4.142, 12.054], [-5.994, 8.481, 12.09], [1.789, 6.928, 13.827], [-1.985, 7.716, 14.034], [-5.855, 7.11, 14.27], [-4.002, 11.196, 14.302], [-3.454, 5.458, 14.364], [-0.514, 5.459, 14.462], [-2.214, 3.214, 15.404], [-3.722, 9.04, 15.673], [0.154, 3.827, 16.316], [-1.991, 5.191, 16.522], [-4.161, 6.384, 16.653], [-5.835, 8.169, 16.595], [2.524, 4.936, 16.579], [-1.65, 7.672, 16.867], [0.262, 1.102, 16.794], [-3.827, 3.818, 17.358], [-2.232, 10.063, 17.643], [1.952, 7.158, 17.694], [-0.122, 5.899, 17.926], [-4.167, 8.592, 18.315], [-1.485, 3.791, 18.542], [-5.869, 6.687, 18.603], [1.253, 3.457, 18.642], [-2.667, 6.074, 18.786], [0.328, 8.034, 19.593], [-3.724, 10.853, 19.641], [-0.771, 1.879, 20.015], [-4.787, 4.716, 19.98], [1.67, 5.646, 19.977], [-2.251, 8.39, 20.004], [-0.031, 4.088, 20.786], [-4.14, 6.981, 20.702], [-2.545, 4.217, 21.071], [-6.589, 7.024, 21.161], [-1.026, 6.39, 20.993], [-5.156, 9.265, 21.03], [1.355, 7.275, 21.947], [-2.656, 10.066, 21.963], [-0.612, 8.718, 21.948], [3.379, 5.869, 21.974], [1.35, 4.694, 22.85], [-2.602, 7.474, 22.759], [-0.255, 2.546, 22.786], [-4.202, 5.361, 22.743], [-1.12, 4.883, 23.105], [-5.059, 7.677, 23.121], [-0.393, 7.077, 23.909], [-4.39, 9.914, 23.935], [-2.941, 3.403, 23.852], [-6.957, 6.274, 23.841], [2.437, 6.555, 24.241], [-1.515, 9.385, 24.268], [-2.55, 5.676, 25.067], [1.606, 2.972, 25.107], [0.322, 5.264, 25.469], [-3.543, 8.026, 25.394], [-0.939, 3.132, 25.448], [-5.139, 6.152, 25.583], [1.156, 7.487, 26.231], [-2.915, 10.232, 26.227], [-1.308, 7.461, 26.469], [2.608, 4.94, 26.448], [-4.002, 4.1, 26.549], [0.451, 1.274, 26.59], [-1.464, 4.809, 27.355], [-5.213, 8.115, 27.524], [-3.384, 6.414, 27.355], [0.658, 3.607, 27.405]]}}], "notes_on_the_results": {"notes": ["in cell 1 the two interfaces together are rich in the semiconductor's anions, as the search could choose among a face's endings and add atoms; a real contact with fewer to draw on could have another barrier", "the search could add or remove atoms at the chemical potentials given, as if from a reservoir, and the interface energy includes what that gained; had the two crystals been their only source, with pure elements left over, the same cells would give 0.80 J/m², or less if those elements reacted in turn"]}, "run_times": ["structure search with the learned potential PET-MAD (161 atoms): 978 s on 16 vCPUs (AMD EPYC).", "r²SCAN relaxation in our DFT code (161 atoms): 360 s on 16 vCPUs (AMD EPYC).", "r²SCAN single point in our DFT code (161 atoms): 594 s on 60 vCPUs (AMD EPYC)."]}